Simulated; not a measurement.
{"formula": "Pd7B3", "space_group": "P6_3mc", "property": "Bader charges", "method": {"name": "r²SCAN, with Bader's analysis of the density", "program": "our DFT code", "known_error": "In our tests on over 100 crystals, our DFT code's and VASP's mean charges of an element differed by 0.01 e in the median, and by about 0.3 e at most, in perchlorates, where our DFT code's match a calculation with all the electrons."}, "notes": ["A Bader charge is not an oxidation state: in a salt it's usually smaller, and in an alloy it also counts how the atoms share the space.", "Our own script averages the atoms' charges, and gives any maximum of the density on a bond between two like atoms of a non-metal or metalloid to those atoms.", "Electrons between the atoms, as in an electride, count as an atom's unless the density has a maximum there."], "values": {"mean_charges_e": {"Pd": -0.09, "B": 0.21}, "mean_basin_volumes_Å3": {"Pd": 14.7, "B": 6.9}}, "structure": {"cell": {"a": 7.639, "c": 4.879}, "sites": [["Pd", "2b", "1/3", "2/3", 0], ["Pd", "6c", 0.1235, 0.8765, 0.1655], ["Pd", "6c", 0.4543, 0.5457, 0.526], ["B", "6c", 0.1886, 0.8114, 0.7715]], "relaxed_in": "r²SCAN", "starting_structure": "a calculated one from the Alexandria database"}, "ground_state": {"method": "r²SCAN", "program": "our DFT code", "energy_above_hull_meV_per_atom": 26, "magnetic_order": "none"}, "run_times": {"this_property": ["Our DFT code, r²SCAN single point with Bader charges (20 atoms, 490 k-points): 31 s on 16 vCPUs (AMD EPYC)."]}}